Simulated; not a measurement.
{"formula": "Rb4HgF6", "space_group": "R-3c", "property": "relaxed structure and formation energy", "method": {"name": "r²SCAN", "program": "dft", "known_error": "On oxides and halides in our tests, it missed measured formation enthalpies by 0.07 eV per atom and volumes by 1% on average. Its competing phases and elements may have used any of our builds. Put on one zero, their energies agreed within 0.13 meV per atom in nine of ten, but about one magnetic run in fifty ended in another state."}, "notes": ["A learned potential took the relaxation's first steps, and DFT finished it. No distortion of lower symmetry was looked for, except any that an order of spins or orbitals brings, so the crystal may be unstable against one.", "The values with spin–orbit coupling rest on a further run, with no atom moved. All the others leave it out.", "The hull is built from a list of measured and predicted phases of these elements, in the same method. Most of those were relaxed by a learned potential and then loosely by DFT, which in a few left the potential's cell as it was.", "A label such as Rb1 counts that element's sites, in the structure's order.", "The formation energy is relative to bcc Rb, solid Hg and F₂ molecules.", "Our list of phases has no other structure of this formula, so none was compared.", "The gap of a halide in r²SCAN is typically 25 to 35% too narrow, by our tests."], "structure": {"cell": {"a": 10.728, "c": 13.456}, "sites": [["Rb", "6a", 0, 0, 0.25], ["Rb", "18e", 0.3666, 0, 0.25], ["Hg", "6b", 0, 0, 0], ["F", "36f", 0.0255, 0.1869, 0.3993]], "relaxed_in": "r²SCAN", "before_relaxation": {"source": "a calculated one from the Alexandria database", "space_group": "R-3c", "cell": {"a": 10.999, "c": 13.615}, "sites": [["Rb", "6a", 0, 0, 0.25], ["Rb", "18e", 0.3658, 0, 0.25], ["Hg", "6b", 0, 0, 0], ["F", "36f", 0.0269, 0.1864, 0.3987]]}}, "values": {"formation_energy_eV_per_atom": -2.569, "energy_above_hull_meV_per_atom": 0, "cohesive_energy_eV_per_atom": 3.36, "band_gap_eV": 3.75, "gap_is_direct": false, "least_direct_gap_eV": 3.82, "density_g_per_cm3": 4.88, "volume_Å3_per_atom": 20.32, "magnetic_order": "none", "formation_energy_with_spin_orbit_eV_per_atom": -2.565, "band_gap_with_spin_orbit_eV": 3.67, "least_direct_gap_with_spin_orbit_eV": 3.72, "dimensions_of_bonding": 3, "is_polar": false, "nearest_neighbours_Å": {"Hg–F": 2.32, "Rb–F": 2.75}, "neighbours": {"Rb1": "6 F at 2.75 Å [distorted RbF₆ trigonal prism]", "Rb2": "8 F at 2.89 to 3.04 Å", "Hg": "6 F at 2.32 Å [HgF₆ octahedron]", "F": "1 Hg at 2.32 Å and 5 Rb at 2.75 to 3.04 Å"}, "shortest_distances_of_other_pairs_Å": {"Rb–Hg": 3.36, "Rb–Rb": 3.93}, "lowest_mixture_of_other_formulas": [{"formula": "Rb2HgF4", "space_group": "Cmce", "share_of_atoms": 0.636, "formation_energy_eV_per_atom": -2.382, "structure_is_from": "our own calculations"}, {"formula": "RbF", "space_group": "Fm-3m", "share_of_atoms": 0.364, "formation_energy_eV_per_atom": -2.87, "structure_is_from": "the Materials Project"}], "energy_above_that_mixture_meV_per_atom": -10}, "notes_on_the_results": {"notes": ["The relaxed crystal is itself among the listed phases, one from Alexandria.", "No moments survive from a start with parallel spins.", "The band gap is indirect, from the zone-boundary point k = (0, 0.5, 1) to Γ. The least direct gap lies at Γ. Here k is in the reciprocal axes of the conventional cell."]}, "run_times": {"relaxation_and_ground_state": ["The learned potential PET-MAD, first guess at the structure, which DFT may not use (22 atoms): 12 s on 4 vCPUs (AMD EPYC).", "r²SCAN single point, 3 runs (22 atoms): from 7 s (3×3×3 k-mesh) to 15 s (108 k-points) on 4 vCPUs (AMD EPYC), summing to 33 s.", "r²SCAN relaxation (22 atoms, 3×3×3 k-mesh, 4 steps): 11 s on 16 vCPUs (Intel Xeon).", "r²SCAN single point with band energies (22 atoms, 3×3×3 k-mesh, bands at 23 k-points): 8 s on 16 vCPUs (Intel Xeon).", "r²SCAN single point with band energies (22 atoms, 3×3×3 k-mesh, bands at 8 k-points): 9 s on 4 vCPUs (AMD EPYC).", "r²SCAN+SOC single point with band energies (22 atoms, 3×3×3 k-mesh, bands at 9 k-points): 16 s on 16 vCPUs (Intel Xeon).", "Together these used 13 vCPU-minutes."]}}